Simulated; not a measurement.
{"formula": "Bi2MnSnO6", "space_group": "R3", "property": "spontaneous polarisation and its reversal", "method": {"name": "r²SCAN+U (U = 1.7 eV on Mn), by the Berry phase along a path from a relaxed non-polar structure, at 0 K", "program": "The DFT code, with our own scripts for that structure, the path, the branch and the barrier", "known_error": "In our tests on 22 ferroelectric phases, the polarisation at 0 K was typically 28% from the one measured at finite temperature and usually too high, by half or more in all five with barriers under 5 meV per atom. At worst it was 6.6 times the measured one in SrBi₂Ta₂O₉ and 3.5 times in Sn₂P₂S₆, or 1.9 and 2.3 times other published values, which we took up only after seeing those misses. No measurement tests the barrier or the field."}, "notes": ["The polarisation is the change from the reference, a non-polar structure halfway to the reversed crystal, on the one branch that the Berry phase follows over 10 points of a path from there to the crystal, which are interpolated and not relaxed. It is the charge that this route carries, and one that moves other atoms, or turns whole molecules, can give another size or the opposite sign.", "The reference was relaxed with its symmetry held, and is given with its own axes, origin and order of sites.", "The shifts of the crystal's sites run from the reference to the crystal, and are measured from the mean of the O atoms.", "The ideal field comes from the path's steepest slope of the energy against the polarisation, with the whole crystal turning over at once. Real crystals switch at far lower fields, by moving the walls between domains, if they don't break down first.", "Of four far references that were found, DFT was given only the two that a learned potential, PET-OMat, chose after relaxing each itself. No value here is the potential's.", "References were sought only in the cell of the crystal's magnetic order. An antipolar order that needs a larger cell wasn't tried, and could lie far lower, even below the crystal.", "Where a cation has a lone pair, as Pb, Bi and Sn can, r²SCAN can greatly overstate the polar distortion, as it did in PbTiO₃ and Sn₂P₂S₆.", "The values leave out spin–orbit coupling.", "The remaining notes are on the crystal's structure and ground state.", "In our tests on oxides, the gap in r²SCAN with a U missed measured ones by 0.5 eV on average, and was about as often too wide as too narrow.", "With spin–orbit coupling a gap in r²SCAN+U is usually too narrow, so it needn't be nearer the real one than the gap without.", "r²SCAN+U can choose the wrong magnetic order, or give one to a crystal that really has none."], "caution": "Some of these results are doubtful; see the notes after them.", "values": {"spontaneous_polarisation_μC_per_cm2": 103, "switching_barrier_upper_bound_meV_per_atom": 133, "polar_well_depth_upper_bound_meV_per_atom": 22.1, "ideal_switching_field_upper_bound_MV_per_cm": 52.7, "its_components_along_the_axes_μC_per_cm2": {"c": 103}, "quanta_between_branches_μC_per_cm2": {"c": 166}, "shifts_along_the_polarisation_Å": {"Bi1": 1.26, "Bi2": 0.32, "Mn": 0.39, "Sn": 0.26, "O1": -0.19, "O2": 0.19}, "reference_band_gap_eV": 2.17, "reference_energy_above_the_crystal_meV_per_atom": 22.1, "reference_structure": {"space_group": "R-3", "cell": {"a": 5.857, "c": 14.124}, "sites": [["Bi", "6c", 0, 0, 0.2819], ["Mn", "3a", 0, 0, 0], ["Sn", "3b", 0, 0, 0.5], ["O", "18f", 0.0404, 0.4312, 0.2624]]}}, "structure": {"cell": {"a": 5.786, "c": 14.419}, "sites": [["Bi", "3a", 0, 0, 0], ["Bi", "3a", 0, 0, 0.4983], ["Mn", "3a", 0, 0, 0.2215], ["Sn", "3a", 0, 0, 0.7122], ["O", "9b", 0.095, 0.3506, 0.7767], ["O", "9b", 0.0969, 0.7238, 0.2787]], "relaxed_in": "r²SCAN+U (U = 1.7 eV on Mn)", "starting_structure": "a calculated one from the Alexandria database"}, "ground_state": {"method": "r²SCAN+U", "program": "dft", "energy_above_hull_meV_per_atom": 38, "magnetic_order": "antiferromagnetic"}, "notes_on_the_results": {"notes": ["The path has a hump, 44% of the way from the crystal to the reference. It may be far smaller or absent on a better path, and another route could be easier. Without the hump, the barrier would be the reference's own height.", "The path has a gap at every point that was calculated.", "The search went on to far references, which take a large shear, or a shift of over 1.2 Å for some atom or 0.56 Å as a root mean square. Their paths' values are printed only for comparison, since a real crystal may well not switch by so long a route.", "A far one, in space group C2/m, lies 314 meV per atom above the crystal. Its unrelaxed path's barrier is 488 meV per atom, and it carries 63.0 μC/cm².", "A far one, in space group C2/m, lies 314 meV per atom above the crystal. Its unrelaxed path's barrier is 767 meV per atom, and it carries 63.0 μC/cm²."]}, "run_times": {"this_property": ["r²SCAN+U relaxation, 5 runs (20 atoms, 36 k-points, spin-polarised): from 11 s (9 steps) to 42 s (14 steps) on 16 vCPUs, summing to 1.8 min.", "r²SCAN+U single point, 3 runs (20 atoms, spin-polarised): from 17 s to 62 s (both of those: 144 k-points) on 16 vCPUs, summing to 1.8 min.", "r²SCAN+U single point with band energies, 8 runs (20 atoms, spin-polarised): from 14 s (144 k-points, bands at 15 k-points) to 68 s (150 k-points, bands at 132 k-points) on 16 vCPUs, summing to 5.5 min.", "r²SCAN+U single point with Berry-phase polarisation, 42 runs (20 atoms, spin-polarised): from 12 s (75 k-points) to 71 s (100 k-points) on 16 vCPUs, summing to 21 min.", "The learned potential PET-OMat, screening of polarisation-switching paths (20 atoms, 4 paths): 25 s on 4 vCPUs (Intel Xeon).", "Together these used 7.9 vCPU-hours."]}}